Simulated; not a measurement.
{"formula": "Ti3OsSe8", "space_group": "C2/m", "property": "band gap", "method": {"name": "HSE06, without phonons or spin–orbit coupling", "program": "dft", "known_error": "In our tests HSE06 left no gap in two magnets that are measured to have one of about 1 eV or more."}, "notes": ["The calculation keeps the crystal's symmetry, so it could miss a gap that needs orbitals or charges to order, or atoms to pair.", "Spin–orbit coupling, which is left out, can open a gap in a partly filled 4d or 5d shell.", "An atomic sphere holds only a third to three quarters of a 4d or 5d ion's spin.", "The remaining notes are on the crystal's structure and ground state.", "r²SCAN+rVV10 can give a metal moments that are too large, or that the real one lacks, and can choose the wrong order."], "caution": "The crystal's structure or ground state is in some doubt; see the notes after the results.", "structure": {"cell": {"a": 12.014, "b": 6.928, "c": 8.613, "beta": 134.24}, "sites": [["Ti", "2a", 0, 0, 0], ["Ti", "4e", 0.25, 0.25, 0], ["Os", "2b", 0, 0.5, 0], ["Se", "4i", 0.0404, 0, 0.7477], ["Se", "4i", 0.4614, 0, 0.2532], ["Se", "8j", 0.209, 0.2521, 0.2525]], "relaxed_in": "r²SCAN+rVV10", "starting_structure": "a calculated one, made by putting other elements into a structure from the Materials Project or the Crystallography Open Database and relaxing it with the learned potential PET-OMat"}, "values": {"band_gap_eV": 0.0, "sizes_of_the_largest_moments_within_atomic_spheres_μB": {"Os": 0.98}}, "ground_state": {"method": "r²SCAN+rVV10", "program": "dft", "energy_above_hull_meV_per_atom": 81, "band_gap_eV": 0.0, "magnetic_order": "antiferromagnetic"}, "notes_on_the_results": {"notes": ["The remaining notes are on the crystal's structure and ground state.", "The ground state leaves out spin–orbit coupling, which is strong on Os, and can change or remove the moments, and with them the order and any gap.", "A further run with spin–orbit coupling ended with markedly other moments than the ground state's, which may or may not be the coupling's doing."]}, "run_times": {"this_property": ["HSE06 single point with band energies, 2 runs (24 atoms, 36 k-points, bands at 10 k-points, spin-polarised): 3.4 to 3.5 min each on 32 vCPUs (Intel Xeon).", "PBEsol+U single point, 4 runs (24 atoms, 9 k-points, spin-polarised): 26 to 34 s each on 4 vCPUs (Intel Xeon), summing to 1.9 min.", "PBEsol+U search for the lowest filling of the orbitals (24 atoms, 9 k-points, spin-polarised, light settings): 18 min on 4 vCPUs (Intel Xeon).", "PBEsol+U single point (24 atoms, 9 k-points, spin-polarised): 42 s on 4 vCPUs (Intel Xeon).", "Together these used 5.1 vCPU-hours."]}}